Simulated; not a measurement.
{"formula": "KH4F5", "space_group": "I4_1/a", "property": "self-trapping of a carrier as a small polaron", "of": {"carrier": "electron"}, "method": {"name": "r²SCAN supercell at one k-point, searched from several distortions in PBEsol, with the carrier's self-interaction avoided by taking its energy from an orbital of the distorted, neutral cell and its forces from a run with a twentieth of it", "program": "VASP 6.6.1, with our DFT code for the permittivities", "known_error": "In 34 cases in oxides and halides, of which only three were free holes, it agreed with measurement on whether a carrier traps itself."}, "notes": ["A starting distortion around a single atom was calculated for K, and for no other element.", "The remaining notes are on the crystal's structure and ground state.", "The gap of a halide in r²SCAN is typically 25 to 35% too narrow, by our tests."], "caution": "The crystal's structure or ground state is in some doubt; see the notes after the results.", "structure": {"origin_choice": 2, "cell": {"a": 6.215, "c": 12.791}, "sites": [["K", "4a", 0, 0.25, 0.125], ["H", "16f", 0.1218, 0.0961, 0.6885], ["F", "4b", 0, 0.25, 0.625], ["F", "16f", 0.2045, 0.4927, 0.2714]], "relaxed_in": "r²SCAN", "starting_structure": "a measured one from the Crystallography Open Database"}, "values": {"trapping_energy_eV": 0.0}, "ground_state": {"method": "r²SCAN", "program": "our DFT code", "energy_above_hull_meV_per_atom": 0, "magnetic_order": "none"}, "notes_on_the_results": {"notes": ["The supercell has 100 atoms, and its images lie 11.7 Å apart. In that cell, at one mean-value k-point, away from Γ, VASP relaxed one starting distortion with PBEsol, in which it never bound the electron, and then that one with r²SCAN. In r²SCAN, at that k-point, the undistorted cell's lowest empty orbital is 43% on F, 41% on K and 16% on H, counting only what lies within spheres about the atoms, which would miss much of it if it is s-like.", "No self-trapped electron was found. From the likeliest starting structure it spread too far to count as localised in both functionals, even when the forces that it exerts on the atoms were artificially increased. So the trapping energy is given as 0. A large polaron, wider than the cell, isn't ruled out.", "The remaining notes are on the crystal's structure and ground state.", "Its volume ends 8% smaller than in the measured structure from which it began, which is beyond the usual error."]}, "run_times": {"this_property": ["Our DFT code, r²SCAN single point, 2 runs (20 atoms): 7 s (36 k-points) and 15 s (144 k-points) on 4 vCPUs (AMD EPYC).", "Our DFT code, r²SCAN DFPT Γ-point phonons, permittivity and Born charges with their ground state (20 atoms, 36 k-points, further k-points of its own for the field's response): 20 s on 16 vCPUs (AMD EPYC)."]}}